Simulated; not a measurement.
{"formula": "W3Mo4Cr", "space_group": "P4/mmm", "property": "orbital make-up of the electronic states", "method": {"name": "r²SCAN, with Löwdin's projections of the states", "program": "our DFT code", "known_error": "In our tests on 61 crystals, our DFT code and VASP agreed within 0.05 eV on a centre and 1 point on a share nine times in ten, but another choice of orbitals often changes a share by 10 to 60% of itself, and typically moves a centre by 0.1 eV, or by 0.3 for an early metal's d and 0.7 for a metal's p."}, "notes": ["Our DFT code projects the states on free atoms' orbitals, made orthogonal by Löwdin's method, and our own script averages over energy, so counts and shares are approximate.", "A shell's centre is the mean energy of the middle 80% of its filled states, over all its element's atoms, and its marks are the means around their 10% and 90% points. Its count includes its share of the bonds, so a formally empty shell has one too.", "Energies are from the Fermi level, and states are counted down to −17 eV. A shell may have gaps between its marks, so its centre is a mean and needn't be a level. Weight in a distant band can pull a mark far out, and the centre too.", "Densities of states are of both spins, and are converged to about 5%, except beside narrow peaks and in dips. Those at the Fermi level are averaged over about 0.1 eV, so beside a steep edge they take in its tail.", "The rest of the states lies in shells that aren't named, such as most elements' outer s, or in no orbital, as between the atoms. Most metals' empty p shells aren't projected on, so their neighbours' counts and shares take in part of that weight.", "These states are calculated without spin–orbit coupling, which would split W 5d.", "The remaining notes are on the crystal's structure and ground state.", "r²SCAN puts the magnetic metals Cr, Fe and Co too low in energy beside many of their compounds, so one that has been made can seem unstable, most of all where that element is among its competing phases.", "r²SCAN can give a metal moments that are too large, or that the real one lacks, and can choose the wrong order."], "caution": "The crystal's structure or ground state is in some doubt; see the notes after the results.", "structure": {"cell": {"a": 3.13, "c": 12.48}, "sites": [["W", "1a", 0, 0, 0], ["W", "2g", 0, 0, 0.255], ["Mo", "2h", 0.5, 0.5, 0.1272], ["Mo", "2h", 0.5, 0.5, 0.3812], ["Cr", "1b", 0, 0, 0.5]], "relaxed_in": "r²SCAN", "starting_structure": "a calculated one from the Alexandria database"}, "values": {"filled_shells": {"W 5d": {"electrons_per_atom": 4.8, "centre_eV": -3.1, "lower_mark_eV": -5.1, "upper_mark_eV": -1.2}, "Mo 4d": {"electrons_per_atom": 5.2, "centre_eV": -3.01, "lower_mark_eV": -5.1, "upper_mark_eV": -1.1}, "Cr 3d": {"electrons_per_atom": 5.1, "centre_eV": -2.23, "lower_mark_eV": -4.1, "upper_mark_eV": -0.8}}, "states_at_the_fermi_level_per_eV_per_atom": 0.53, "mean_states_per_eV_per_atom_in_ranges_from_the_fermi_level": {"−1.5 to 0 eV": 0.61, "−0.3 to 0 eV": 0.49, "0 to 0.3 eV": 0.5, "0 to 1.5 eV": 0.94}, "shares_at_the_fermi_level_percent": {"Mo 4d": 43, "W 5d": 28, "Cr 3d": 16, "the rest": 13}, "states_at_the_fermi_level_per_eV_per_atom_of_its_element": {"W 5d": 0.39, "Mo 4d": 0.45, "Cr 3d": 0.69}}, "ground_state": {"method": "r²SCAN", "program": "our DFT code", "energy_above_hull_meV_per_atom": 74, "magnetic_order": "ferromagnetic", "kind_of_order_is_decided_in_this_method": false}, "notes_on_the_results": {"notes": ["Within 1.5 eV of the Fermi level the density of states, per eV and atom and averaged over about 0.1 eV, is highest (1.32) at the lower end of that range. Within 1.5 eV of the Fermi level it is lowest (0.40) at −0.55 eV.", "The remaining notes are on the crystal's structure and ground state.", "The magnetic order is undecided, since the lowest states are too close to rank with confidence."]}, "run_times": {"this_property": ["Our DFT code, r²SCAN single point with density of states, 2 runs (8 atoms, 2,646-point k-mesh for the density of states, spin-polarised): 34 s (363 k-points) and 74 s (1,445 k-points) on 16 vCPUs (AMD EPYC)."]}}